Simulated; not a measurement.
{"formula": "PrMnB4", "space_group": "Pbam", "property": "orbital make-up of the electronic states", "method": {"name": "r²SCAN, with Löwdin's projections of the states", "program": "our DFT code", "known_error": "In our tests on 61 crystals, our DFT code and VASP agreed within 0.05 eV on a centre and 1 point on a share nine times in ten, but another choice of orbitals often changes a share by 10 to 60% of itself, and typically moves a centre by 0.1 eV, or by 0.3 for an early metal's d and 0.7 for a metal's p."}, "notes": ["Our DFT code projects the states on free atoms' orbitals, made orthogonal by Löwdin's method, and our own script averages over energy, so counts and shares are approximate.", "A shell's centre is the mean energy of the middle 80% of its filled states, over all its element's atoms, and its marks are the means around their 10% and 90% points. Its count includes its share of the bonds, so a formally empty shell has one too.", "Energies are from the Fermi level, and states are counted down to −12 eV, or −17 for Pr 5d and B 2p. A shell may have gaps between its marks, so its centre is a mean and needn't be a level. Weight in a distant band can pull a mark far out, and the centre too.", "Densities of states are of both spins, and are converged to about 5%, except beside narrow peaks and in dips. Those at the Fermi level are averaged over about 0.1 eV, so beside a steep edge they take in its tail.", "The rest of the states lies in shells that aren't named, such as most elements' outer s, or in no orbital, as between the atoms. Most metals' empty p shells aren't projected on, so their neighbours' counts and shares take in part of that weight.", "The d shell of Pr is wide enough to take in part of the neighbours' states, so its weight in the filled states and at the Fermi level can be too high.", "The remaining notes are on the crystal's structure and ground state.", "A real form can lie above another if it is made at high pressure or temperature. DFT can also misrank two forms, as r²SCAN puts rutile above anatase, and hcp Co above bcc.", "Pr is calculated as trivalent, with its 4f electrons held in the core, so their moment and levels are left out. Its PAW file is pslibrary's, regenerated with an added f projector that was set by agreement with VASP.", "r²SCAN can give a metal moments that are too large, or that the real one lacks, and can choose the wrong order."], "caution": "The crystal's structure or ground state is in some doubt; see the notes after the results.", "values": {"filled_shells": {"Pr 5d": {"electrons_per_atom": 2.2, "centre_eV": -3.75, "lower_mark_eV": -9.0, "upper_mark_eV": -0.8}, "Mn 3d": {"electrons_per_atom": 5.6, "centre_eV": -2.64, "lower_mark_eV": -5.1, "upper_mark_eV": -0.7}, "B 2p": {"electrons_per_atom": 2.5, "centre_eV": -3.99, "lower_mark_eV": -8.7, "upper_mark_eV": -1.5}}, "states_at_the_fermi_level_per_eV_per_atom": 0.25, "mean_states_per_eV_per_atom_in_ranges_from_the_fermi_level": {"−1.5 to 0 eV": 0.28, "−0.3 to 0 eV": 0.28, "0 to 0.3 eV": 0.22, "0 to 1.5 eV": 0.3}, "shares_at_the_fermi_level_percent": {"Mn 3d": 48, "B 2p": 31, "Pr 5d": 16, "the rest": 5}, "states_at_the_fermi_level_per_eV_per_atom_of_its_element": {"Pr 5d": 0.24, "Mn 3d": 0.73, "B 2p": 0.12}}, "structure": {"cell": {"a": 6.089, "b": 11.819, "c": 3.568}, "sites": [["Pr", "4g", 0.1249, 0.1515, 0], ["Mn", "4g", 0.1311, 0.4149, 0], ["B", "4h", 0.0216, 0.6872, 0.5], ["B", "4h", 0.1106, 0.5453, 0.5], ["B", "4h", 0.1422, 0.9668, 0.5], ["B", "4h", 0.2211, 0.8175, 0.5]], "relaxed_in": "r²SCAN", "starting_structure": "a calculated one from the Materials Project"}, "ground_state": {"method": "r²SCAN", "program": "our DFT code", "energy_above_hull_meV_per_atom": 60, "magnetic_order_without_4f_moments": "antiferromagnetic"}, "notes_on_the_results": {"notes": ["Within 1.5 eV of the Fermi level the density of states, per eV and atom and averaged over about 0.1 eV, is highest (0.47) at the upper end of that range. Within 1.5 eV of the Fermi level it is lowest (0.21) at +0.15 eV.", "The remaining notes are on the crystal's structure and ground state.", "Another structure of this formula, one built by analogy with a form of PrNiB₄, in space group I4/mmm, lies 22 meV per atom below the crystal."]}, "run_times": {"this_property": ["Our DFT code, r²SCAN single point with density of states (48 atoms, 120 k-points, 648-point k-mesh for the density of states, spin-polarised): 5.7 min on 16 vCPUs (AMD EPYC)."]}}